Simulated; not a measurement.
{"formula": "ZrO2", "space_group": "P2_1/c", "property": "a dopant's or impurity's charge states, levels and formation energy", "of": {"defect": "interstitial Pt"}, "series": ["Guests between the atoms in ZrO2 (P2_1/c)", "Pt between the atoms in different crystals"], "results": {"r²SCAN": {"method": {"name": "r²SCAN supercell at one k-point, searched from several starting structures in PBEsol, corrected for its size, and set against HSE06's band edges, with the energies of the states that are stable or nearly so from a larger supercell of 144 atoms", "program": "VASP 6.6.1 for the supercells and the alignment of the band edges, and our DFT code for the host's permittivities, gap in HSE06 and competing phases, with our own scripts for the search, the relaxations and the size correction", "known_error": "As it's run here, against 10 measured levels of interstitials (all in Si or Ge), this method was 0.08 eV off on average, or 7% of the gap (18% at worst), where guessing mid-gap is 27% off. Any that it didn't find in the gap (2) count as at its edge. That passed our mark. As it's run here, against 33 measured levels of 4d and 5d metals on a site (21 in Si or Ge), this method was 0.18 eV off on average, or 14% of the gap (35% at worst), and mostly too high, where guessing mid-gap is 26% off. Any that it didn't find in the gap (5) count as at its edge. That passed our mark. The tests of the method as it's run here weren't blind: the calculation, and our rules for which values count, were refined after results on those cases had been seen, though nothing was fitted to them. Formation energies were checked only for 8 interstitial 3d metals in Si, and were 0.43 eV (16%) from measured ones on average, and mostly too low.", "formation_energies": "They are VASP's, all lowered by 0.15 eV, which is our DFT code's difference from it on single points at a charge of +2, each with its own elements. That is because VASP's PAW files here are lighter."}, "values": {"host_band_gap_in_HSE06_eV": 5.21, "stable_charges": [3, 2, 0], "further_charges_may_be_stable": true, "transition_levels": [{"charges": "+3/+2", "above_valence_band_eV": 0.79, "below_conduction_band_eV": 4.42}, {"charges": "+2/0", "above_valence_band_eV": 3.27, "below_conduction_band_eV": 1.93}], "formation_energy_with_fermi_level_at_valence_band_top_eV": {"+3": -2.46, "+2": -1.67, "+1": 2.14, "0": 4.88}, "formation_energy_with_fermi_level_in_mid_gap_eV": 3.54, "growth_for_these_energies": {"favours_the_defect": "most", "chemical_potentials_from_elements_at_0_K_eV": {"Pt": 0.0}, "in_equilibrium_with": ["elemental Pt"]}, "unpaired_electrons": {"+3": 1, "+2": 0, "0": 0}, "capture_of_a_carrier": {"charge_before": 3, "captures": "electron", "zero_phonon_line_eV": 4.42, "relaxation_energy_eV": 0.72, "mean_phonon_energy_meV": 71, "huang_rhys_factor": 10.1, "classical_barrier_to_nonradiative_capture_eV": 4.76, "emission_peak_if_radiative_eV": 3.7, "emission_width_at_300_K_eV": 0.57}}, "bader_charges": {"method": "Bader's partition of r²SCAN's density in our DFT code, on VASP's structures and spins, in units of e. They are usually much smaller than formal charges.", "by_the_cell's_charge": {"+4": {"guest": 1.25, "nearest_neighbours": [{"element": "O", "count": 4, "mean_charge": -1.12, "in_the_perfect_crystal": -1.32}]}, "+3": {"guest": 1.03, "nearest_neighbours": [{"element": "O", "count": 4, "mean_charge": -1.14, "in_the_perfect_crystal": -1.32}]}, "+2": {"guest": 0.75, "nearest_neighbours": [{"element": "O", "count": 4, "mean_charge": -1.2, "in_the_perfect_crystal": -1.32}]}, "0": {"guest": -0.04, "nearest_neighbours": [{"element": "O", "count": 3, "mean_charge": -1.24, "in_the_perfect_crystal": -1.33}]}}}, "second_code": {"method": "Our DFT code repeated the stable states in r²SCAN as single points on VASP's structures and spins, with its own PAW files and its own energies of the elements. It then searched each for a lower electronic state, with the spin free and the atoms held. The structures, the band edges, any change in a larger supercell and any hydrogen-like estimate are taken from the first calculation, so those aren't checked.", "levels_above_valence_band": {"(+3/+2)": {"VASP_eV": 0.79, "dft_eV": 0.82, "difference_as_percent_of_the_gap": 0.7}, "(+2/0)": {"VASP_eV": 3.27, "dft_eV": 3.31, "difference_as_percent_of_the_gap": 0.8}}, "formation_energy_from_the_elements_in_mid_gap": {"VASP_eV": 3.69, "dft_eV": 3.54, "difference_as_percent": -4.1}, "search_by_charge": {"+4": "It found no state more than 0.05 eV lower.", "+3": "It found no state more than 0.05 eV lower.", "+2": "It found no state more than 0.05 eV lower.", "0": "It found no state more than 0.05 eV lower."}}, "g0w0": {"method": "Our DFT code ran G₀W₀ from r²SCAN, without spin–orbit coupling, on the host's own cell, with a k-mesh of 3×3×3, and on the defect's closed shells, with the supercell's 72 sites and one k-point. A closed shell's quasiparticle gives the level with the atoms held, and our own code corrects that for the cell's size, taking its charge as a point. VASP's energy of the relaxation that follows is added where an electron leaves, and subtracted where one arrives. A level that takes several electrons at once is the mean of its steps. These levels weren't converged in the cell's size or checked against measurements, and a d or f level can depend strongly on the functional from which G₀W₀ starts.", "host's_gap_eV": 5.5, "levels": {"(+3/+2)": {"r²SCAN's_level_as_percent_of_HSE06's_gap": 15, "G₀W₀'s_level_above_its_valence_band_eV": 0.48, "as_percent_of_its_gap": 9, "steps": [{"from_charge": 2, "to_charge": 3, "G₀W₀'s_level_with_the_atoms_held_eV": -0.06, "r²SCAN's_relaxation_energy_eV": 0.59, "change_in_a_larger_supercell_eV": -0.04}]}, "(+2/0)": {"r²SCAN's_level_as_percent_of_HSE06's_gap": 63, "G₀W₀'s_level_above_its_valence_band_eV": 3.33, "as_percent_of_its_gap": 61, "steps": [{"from_charge": 2, "to_charge": 1, "G₀W₀'s_level_with_the_atoms_held_eV": 4.97, "r²SCAN's_relaxation_energy_eV": 1.04, "change_in_a_larger_supercell_eV": 0.04}, {"from_charge": 0, "to_charge": 1, "G₀W₀'s_level_with_the_atoms_held_eV": 1.42, "r²SCAN's_relaxation_energy_eV": 1.29, "change_in_a_larger_supercell_eV": -0.01}]}}}}, "HSE06": {"method": {"name": "HSE06 supercell at one k-point, with the atoms relaxed from where r²SCAN left them after a search in PBEsol, and corrected for its size, with r²SCAN's changes of energy in a larger supercell of 144 atoms", "program": "Our DFT code, after the semilocal runs in VASP 6.6.1, with our own scripts for the search, the relaxations and the size correction", "known_error": "As it's run here, against 9 measured levels of interstitials (all in Si or Ge), this method was 0.13 eV off on average, or 12% of the gap (28% at worst), where guessing mid-gap is 26% off. Any that it didn't find in the gap (2) count as at its edge. That missed our pass mark, since it lacked over a fifth of the levels. It gave no value for 1 more. As it's run here, against 33 measured levels of 4d and 5d metals on a site (21 in Si or Ge), this method was 0.12 eV off on average, or 10% of the gap (32% at worst), and mostly too high, where guessing mid-gap is 26% off. Any that it didn't find in the gap (6) count as at its edge. That passed our mark. The tests of the method as it's run here weren't blind: the calculation, and our rules for which values count, were refined after results on those cases had been seen, though nothing was fitted to them."}, "values": {"host_band_gap_eV": 5.29, "stable_charges": null, "transition_levels": [{"charges": "+4/+2", "above_valence_band_eV": null, "below_conduction_band_eV": null}, {"charges": "+2/0", "above_valence_band_eV": 3.43, "below_conduction_band_eV": 1.85}]}}, "DD-RSH-CAM": {"method": {"name": "DD-RSH-CAM supercell at one k-point, with the atoms relaxed from where r²SCAN left them after a search in PBEsol, and corrected for its size, with r²SCAN's changes of energy in a larger supercell of 144 atoms", "program": "Our DFT code, after the semilocal runs in VASP 6.6.1, with our own scripts for the search, the relaxations and the size correction", "known_error": "As it's run here, against 9 measured levels of interstitials (all in Si or Ge), this method was 0.23 eV off on average, or 20% of the gap (54% at worst), and mostly too high, where guessing mid-gap is 26% off. Any that it didn't find in the gap (2) count as at its edge. That missed our pass mark, since it lacked over a fifth of the levels. It gave no value for 1 more. As it's run here, against 31 measured levels of 4d and 5d metals on a site (21 in Si or Ge), this method was 0.17 eV off on average, or 13% of the gap (32% at worst), and mostly too high, where guessing mid-gap is 25% off. Any that it didn't find in the gap (6) count as at its edge. That passed our mark. It gave no value for 2 more. The tests of the method as it's run here weren't blind: the calculation, and our rules for which values count, were refined after results on those cases had been seen, though nothing was fitted to them."}, "values": {"host_band_gap_eV": 6.33, "stable_charges": null, "transition_levels": [{"charges": "+4/+2", "above_valence_band_eV": null, "below_conduction_band_eV": null}, {"charges": "+2/0", "above_valence_band_eV": 4.18, "below_conduction_band_eV": 2.15}]}}}, "agreement": "This defect has no settled list of stable charges in HSE06 or DD-RSH-CAM, so the functionals aren't compared on those, or on whether it has donor or acceptor levels. The one level that can be compared is (+2/0): r²SCAN, HSE06 and DD-RSH-CAM put it 63%, 65% and 66% of the way up their gaps, and differ by 3% of the gap. Levels that aren't settled in HSE06 and DD-RSH-CAM are left out of this comparison, and may differ more. These results aren't independent: the hybrids start from r²SCAN's structures and spins, or from each other's, and try no other charge, and r²SCAN takes HSE06's band edges. At a charge of +4 their spins differ, with a net moment of 2 μB in r²SCAN, 0 μB in HSE06 and 0 μB in DD-RSH-CAM.", "formation_energy_from_the_elements_in_mid_gap": {"about": "The guest comes from its element at 0 K, and any atom that it replaces returns to its own, so no compound limits their chemical potentials. The Fermi level is in the middle of HSE06's gap, and each method has its own lowest charge there. The elements have r²SCAN's structures and magnetic orders in each method, but for weak moments and moves worth under 0.05 eV, and any change that r²SCAN found in a larger supercell is added in each. Unless it's noted otherwise, the r²SCAN and rev-vdW-DF2 values are VASP's, shifted by our DFT code's difference from it on single points in r²SCAN. The HSE06 value comes from the same code and supercells as its levels, with no dispersion forces. The rev-vdW-DF2 value comes from single points in VASP on r²SCAN's structures and spins, at each charge within 0.5 eV of the lowest in r²SCAN. HSE06's and rev-vdW-DF2's formation energies haven't been checked against measurements. HSE06's value rests on elemental Pt, and a hybrid is poorly suited to a metal with partly filled d bands.", "r²SCAN": {"program": "VASP, shifted towards our DFT code", "charge": 2, "energy_eV": 3.54}, "HSE06": {"program": "our DFT code", "charge": 2, "energy_eV": 3.29, "by_charge_with_fermi_level_at_valence_band_top_eV": {"+2": -2.0, "0": 4.87}}, "rev-vdW-DF2": {"program": "VASP, shifted towards our DFT code", "charge": 2, "energy_eV": 3.69}, "agreement": {"on_the_sign": "they agree", "spread_eV": 0.4, "spread_as_percent_of_the_mean_size": 11}}, "explaining_quantities": {"about": "These are for the first supercell, and the charges that came out stable, except those whose energy is only an estimate. Each functional relaxes from the last one's structure, and stops once it's predicted to gain under 8 meV more (16 in r²SCAN, after its first step), so distances may be a few hundredths of an Å off its own minimum, or still the last one's. One k-point can split bonds that should be equal, by as much as 6% for a soft centre in a narrow gap, and so a splitting of that size doesn't show a real distortion. A guest's move off its site may be false too. Orbitals are Kohn–Sham ones at the supercell's one k-point, which misses the band edges, and count from that functional's own valence-band top with no correction for the cell's charge, so they aren't transition levels. The nearest atoms needn't all be bonded.", "host_band_edges_on_r²SCAN's_structure_with_the_mean_potentials_aligned": {"r²SCAN": {"valence_band_top_eV": 0.0, "conduction_band_bottom_eV": 4.15}, "HSE06": {"valence_band_top_eV": -0.7, "conduction_band_bottom_eV": 4.51}}, "host_static_permittivity_in_r²SCAN_principal_values": [16.5, 21.0, 22.8], "r²SCAN": {"moments_and_shares": "within VASP's atomic spheres", "by_charge": {"+4": {"is_settled": false, "nearest_atoms_Å": {"O": [1.96, 1.96, 1.96, 1.96]}, "largest_move_of_a_host_atom_Å": 0.4, "the_cell's_moment_μB": 2, "moment_on_the_guest_μB": 0.82, "highest_filled_orbital": {"eV": -0.14, "percent_on_the_guest": 4}, "lowest_empty_orbital": {"eV": 0.31, "percent_on_the_guest": 40}}, "+3": {"nearest_atoms_Å": {"O": [1.95, 1.95, 1.97, 1.97]}, "largest_move_of_a_host_atom_Å": 0.39, "the_cell's_moment_μB": 1, "moment_on_the_guest_μB": 0.45, "highest_filled_orbital": {"eV": 0.03, "percent_on_the_guest": 50}, "lowest_empty_orbital": {"eV": 0.61, "percent_on_the_guest": 49}}, "+2": {"no_atom_moved_in_this_functional": true, "nearest_atoms_Å": {"O": [2.0, 2.01, 2.01, 2.02]}, "largest_move_of_a_host_atom_Å": 0.34, "the_cell's_moment_μB": 0, "highest_filled_orbital": {"eV": 0.49, "percent_on_the_guest": 52}, "lowest_empty_orbital": {"eV": 3.94, "percent_on_the_guest": 48}}, "0": {"nearest_atoms_Å": {"O": [1.99, 2.08, 2.29, 2.54]}, "largest_move_of_a_host_atom_Å": 0.38, "the_cell's_moment_μB": 0, "highest_filled_orbital": {"eV": 1.33, "percent_on_the_guest": 48}, "lowest_empty_orbital": {"eV": 4.28, "percent_on_the_guest": 6}}}}, "HSE06": {"moments_and_shares": "Hirshfeld's and Voronoi's, in our DFT code", "by_charge": {"+4": {"is_settled": false, "nearest_atoms_Å": {"O": [1.96, 1.98, 1.98, 2.01, 2.04, 2.04]}, "largest_move_of_a_host_atom_Å": 0.45, "the_cell's_moment_μB": 0, "highest_filled_orbital": {"eV": -0.18, "percent_on_the_guest": 1}, "lowest_empty_orbital": {"eV": 3.74, "percent_on_the_guest": 42}}, "+2": {"is_settled": false, "nearest_atoms_Å": {"O": [1.99, 2.0, 2.0, 2.0]}, "largest_move_of_a_host_atom_Å": 0.34, "the_cell's_moment_μB": 0, "highest_filled_orbital": {"eV": 0.45, "percent_on_the_guest": 42}, "lowest_empty_orbital": {"eV": 5.21, "percent_on_the_guest": 7}}, "0": {"is_settled": false, "nearest_atoms_Å": {"O": [1.97, 2.06, 2.27, 2.52]}, "largest_move_of_a_host_atom_Å": 0.36, "the_cell's_moment_μB": 0, "highest_filled_orbital": {"eV": 1.72, "percent_on_the_guest": 42}, "lowest_empty_orbital": {"eV": 5.42, "percent_on_the_guest": 3}}}}, "DD-RSH-CAM": {"moments_and_shares": "Hirshfeld's and Voronoi's, in our DFT code", "by_charge": {"+4": {"is_settled": false, "nearest_atoms_Å": {"O": [1.96, 1.97, 1.99, 1.99, 2.03, 2.03]}, "largest_move_of_a_host_atom_Å": 0.42, "the_cell's_moment_μB": 0, "highest_filled_orbital": {"eV": -0.18, "percent_on_the_guest": 1}, "lowest_empty_orbital": {"eV": 5.03, "percent_on_the_guest": 42}}, "+2": {"is_settled": false, "nearest_atoms_Å": {"O": [1.98, 1.98, 2.0, 2.0]}, "largest_move_of_a_host_atom_Å": 0.34, "the_cell's_moment_μB": 0, "highest_filled_orbital": {"eV": 0.4, "percent_on_the_guest": 41}, "lowest_empty_orbital": {"eV": 6.27, "percent_on_the_guest": 6}}, "0": {"is_settled": false, "nearest_atoms_Å": {"O": [1.98, 2.07, 2.26, 2.52]}, "largest_move_of_a_host_atom_Å": 0.37, "the_cell's_moment_μB": 0, "highest_filled_orbital": {"eV": 1.93, "percent_on_the_guest": 43}, "lowest_empty_orbital": {"eV": 6.43, "percent_on_the_guest": 4}}}}}, "structure": {"host": {"relaxed_in": "r²SCAN", "relaxed_by": "our DFT code", "cell": {"a": 5.153, "b": 5.225, "c": 5.33, "beta": 99.41}, "sites": [["Zr", "4e", 0.2239, 0.0421, 0.2903], ["O", "4e", 0.0504, 0.7427, 0.5221], ["O", "4e", 0.4311, 0.167, 0.6554]], "starting_structure": "a measured one from the Crystallography Open Database"}, "defect_in_r²SCAN": {"supercell_vectors_Å": [[6.014, -5.225, -5.27], [6.014, 5.225, -5.27], [3.43, 0.0, 10.51]], "the_16_nearest_atoms_from_the_guest_by_charge_Å": {"+4, not settled": [["O", 0.05, 0.88, -1.74], ["O", -0.05, -0.88, 1.75], ["O", 0.51, -1.68, -0.88], ["O", -0.51, 1.68, 0.88], ["O", 2.3, 1.23, -0.12], ["O", -2.3, -1.23, 0.12], ["Zr", -2.02, 0.22, 1.74], ["Zr", 2.02, -0.22, -1.74], ["Zr", 1.35, -2.52, 1.12], ["Zr", -1.35, 2.52, -1.12], ["O", -2.85, 1.3, -0.05], ["O", 2.85, -1.3, 0.05], ["Zr", 1.32, 2.87, 1.14], ["Zr", -1.32, -2.87, -1.14], ["O", -1.87, -1.33, -2.51], ["O", 1.87, 1.33, 2.51]], "+3": [["O", 0.07, 0.9, -1.73], ["O", -0.07, -0.9, 1.73], ["O", 0.51, -1.69, -0.87], ["O", -0.51, 1.69, 0.87], ["Zr", 2.02, -0.19, -1.69], ["Zr", -2.02, 0.18, 1.69], ["O", 2.45, 1.29, -0.17], ["O", -2.45, -1.29, 0.17], ["Zr", -1.35, 2.5, -1.11], ["Zr", 1.35, -2.51, 1.11], ["O", -2.86, 1.28, -0.06], ["O", 2.86, -1.29, 0.05], ["Zr", 1.32, 2.85, 1.11], ["Zr", -1.33, -2.86, -1.11], ["O", 1.87, 1.32, 2.48], ["O", -1.87, -1.33, -2.48]], "+2": [["O", -0.06, -0.92, 1.78], ["O", 0.06, 0.9, -1.79], ["O", 0.52, -1.74, -0.88], ["O", -0.55, 1.73, 0.88], ["Zr", -1.98, 0.15, 1.68], ["Zr", 1.96, -0.21, -1.7], ["O", 2.44, 1.27, -0.18], ["O", -2.46, -1.32, 0.16], ["Zr", -1.33, 2.44, -1.11], ["Zr", 1.32, -2.48, 1.09], ["O", -2.87, 1.25, -0.07], ["O", 2.86, -1.3, 0.05], ["Zr", 1.29, 2.82, 1.1], ["Zr", -1.31, -2.86, -1.12], ["O", 1.87, 1.3, 2.48], ["O", -1.89, -1.35, -2.49]], "0": [["O", -0.9, -1.37, 1.14], ["O", 1.55, 1.04, -0.92], ["O", -1.43, 1.78, 0.16], ["O", 1.26, 1.25, 1.81], ["Zr", 0.97, -0.52, -2.42], ["Zr", -2.55, -0.02, 0.79], ["Zr", 0.58, -2.64, 0.21], ["Zr", 0.5, 2.72, 0.38], ["O", -0.78, 0.65, -2.63], ["O", -0.11, -2.19, -1.82], ["Zr", 2.75, -0.04, 0.76], ["O", 2.28, -1.57, -0.76], ["O", 1.65, -1.55, 1.97], ["Zr", 0.09, -0.47, 2.98], ["O", -1.64, 0.6, 2.63], ["O", -3.07, -1.5, -0.68]]}}}, "notes": {"on all the methods": ["Charges from +4 to 0 were calculated, in a supercell of 72 atoms whose images lie 9.6 Å apart. There, at one mean-value k-point, away from Γ, VASP relaxed 76 defect structures with PBEsol, and then, with r²SCAN, the best at each charge that the defect held. A relaxation stops, often at its first step in the second functional, once it is predicted to gain under 4 meV more in the first or 8 meV in the second (16 after its first step), and that gain is counted. One that runs out of steps may have up to 50 meV left. The size correction (after Kumagai and Oba) uses a static permittivity of 17 to 23 by axis. Of the structures in PBEsol, 48 began from random places, at charges of +4, +3, +2 and 0, and one of these came to no usable end. Where PBEsol left other forms near the best there, the lowest few were relaxed in r²SCAN too. Last, three in PBEsol began from the best structure of a nearby charge. That stage found no clearly lower state that is counted.", "Only its likeliest places and some random ones were calculated, so a lower one may have been missed.", "A guest that takes a host atom's site, and leaves that atom between the others, can count as this defect too, but the search often misses such forms. The values aren't compared with those of the two as separate defects, which may cost less.", "Only the nearest neighbours are listed, so longer bonds may be left out.", "Every value leaves out spin–orbit coupling, which in r²SCAN hardly changes the host's gap. It is strong in the 5d shell of Pt, so any level or spin that involves that shell is less sure.", "The host was relaxed with its symmetry kept. On a coarser k-mesh that both codes took, VASP's gap with the supercell's PAW files differs from our DFT code's in HSE06 by +0.003 eV (+0.1%), and in DD-RSH-CAM by +0.014 eV (+0.2%).", "DD-RSH-CAM's share of exact exchange comes from the electronic permittivity in r²SCAN, and wasn't made self-consistent. Fitted to the screening in the random-phase approximation on r²SCAN's bands, its inverse range is 1.47 Å⁻¹.", "The search can still miss a lower structure. In 91 settled defects of a random sample, twelve further random starting structures at each charge that they held lowered the least energy at some Fermi level by over 0.1 eV in 11, in r²SCAN's first supercell. The median of those falls was 0.4 eV (17% of the gap), and the largest 1.9 eV. Counting unstable charges too, 27 of 424 states fell by over 0.1 eV. This record's values include no such further random structures.", "To scale any error here, 0.1 eV is 1.9% of this crystal's gap in HSE06. The tests and other runs of ours that the methods' notes cite mostly used earlier builds of the programs."], "on r²SCAN": ["Aligned by the mean electrostatic potential, HSE06's valence-band top lies 0.70 eV below r²SCAN's, and its conduction-band bottom 0.36 eV above r²SCAN's, whose gap is 4.15 eV with the supercell's settings. Unless it is said below, a deep level stays put while those edges move, so its depth changes by that edge's shift.", "With r²SCAN, VASP also relaxed the states that are stable or nearly so in a larger supercell, of 144 atoms whose images lie 12.5 Å apart, and corrected them likewise. That changed their energies by +0.01 eV at +4, +0.01 eV at +3, −0.03 eV at +2, +0.01 eV at +1 and 0.00 eV at 0. The results include those changes, while the structures and the relaxation that follows a capture are the first cell's. Any other charge takes the change of the nearest one that was repeated. Counting from the valence-band top, the first cell alone gave (+4/+3) at 0.33 eV; (+3/+2) at 0.83 eV; (+2/0) at 3.26 eV. Not all of that is settled.", "The level (+2/0) takes more than one electron at once (negative U), and there the charge +1 lies 0.53 eV higher.", "At a charge of +4, with two unpaired electrons and 42% of the atoms' spin on one Pt, it has 4 O at 1.96 Å. At a charge of +3, with one unpaired electron and 47% of the atoms' spin on one Pt, it has 4 O at 1.96 Å. At a charge of +2, it has 4 O at 2.01 Å. At a charge of 0, it has 3 O at 1.99 to 2.29 Å.", "At a charge of +3 the defect can capture an electron from the conduction-band bottom, which frees 4.42 eV. The atoms then move, by 1.4 amu^½ Å in mass-weighted distance, and give 0.72 eV to phonons, so the emission peaks at 3.70 eV. Of that relaxation, 0.28 eV is the correction for the cell's size, mostly for the ions' polarisation beyond it. The motion and its forces are only those within the cell. By the forces that set off that motion, the phonons' mean energy is 71 meV, and so the Huang–Rhys factor is 10. That makes the band 0.53 eV wide at half its height in the cold, and 0.57 eV at 300 K. The two states' parabolas cross 4.8 eV up, which is the classical barrier to capture without light. Any error in HSE06's gap passes into these energies. Stiff modes rule the phonons' mean energy, so the Huang–Rhys factor is a lower bound. This isn't the light of a transition within Pt's own d or f shells, which wasn't calculated. In our tests of an earlier version of this method in GaN, emission peaks were 0.15 to 0.9 eV too low, or 4 to 26% of its gap.", "Where Pt has a partly filled d or f shell, its levels are less sure, since r²SCAN misplaces such a shell. The spin isn't settled, since in the first supercell, with no unpaired electrons the charge of +4 lies only about 0.03 eV higher than with two. No run was made at a negative charge, since the search stops where PBEsol shows no level of the defect's own for more electrons, so such a state isn't ruled out.", "At a charge of +4, but for the move of the valence-band top to HSE06's, holes are bound hardly more deeply than in the perfect crystal, if at all, and may lie on the host. So that charge isn't counted. Whether a charge more positive than +3 is stable isn't known, since that turns on an energy that this method can't give.", "These numbers aren't settled, and are only for information. With the Fermi level at the valence-band top, the formation energy came out at −2.78 eV at a charge of +4. Counted from the valence-band top, the runs put the level (+4/+3) at 0.33 eV.", "With the Fermi level less than 0.83 eV above the valence-band top its energy is below zero, so it would form until it had pushed the Fermi level back.", "The size correction reaches 1.7 eV in the first supercell, so the energy at a charge of +3 is less sure. HSE06 often makes so wide a gap too narrow, by a few tenths of an eV or, in the widest, by over 2 eV, so levels may lie further from one edge or both than is given, and one just inside the true gap may be missed. The edges' error also passes into the formation energies of charged states, and of those with a shallow or localised carrier.", "The chemical potentials rest on energies at 0 K in r²SCAN, by our DFT code, of the elements, the host and any competing phases, each relaxed within its symmetry and searched for lower magnetic states in small cells. Those phases were picked from lists of known and predicted crystals by earlier calculations and learned potentials' estimates, so one may have been missed. Unmeasured cells that seem to be only the host with a little of the guest weren't counted."], "on HSE06": ["Our DFT code then relaxed the perfect cell and six of the defect's structures in HSE06, on the same lattice. The perfect cell's atoms moved by up to 0.01 Å, which gained 0.04 eV, and the defect's structures were given the same moves beforehand. The valence-band top and the gap of 5.29 eV are HSE06's by our DFT code for the crystal's own cell, whose atoms were relaxed likewise, but on a k-mesh and with its symmetry kept. That widened the gap by 0.08 eV.", "The study in r²SCAN has these doubts. At a charge of +4, but for the move of the valence-band top to HSE06's, holes are bound hardly more deeply than in the perfect crystal, if at all, and may lie on the host. So that charge isn't counted. Whether a charge more positive than +3 is stable isn't known, since that turns on an energy that this method can't give. The hybrid started only from its structures, so a level beside a charge of +4 isn't settled here either.", "At each structure's end our DFT code searched for a lower electronic state, with the net spin free. The atoms were held in that search, so it can miss a state that is lower only once they have moved. For the states that count it found none more than 0.03 eV lower.", "With r²SCAN, VASP also relaxed the states that are stable or nearly so in a larger supercell, of 144 atoms whose images lie 12.5 Å apart, and corrected them likewise. That changed their energies by +0.01 eV at +4, +0.01 eV at +3, −0.03 eV at +2, +0.01 eV at +1 and 0.00 eV at 0. HSE06 wasn't run in that cell, and its energies at those charges are given the same changes. Any other charge takes the change of the nearest one that was repeated.", "As the Fermi level rises through the gap, the defect's charge seems to go from +4 to +2, then 0. (+4/+2) isn't settled, and came out 0.65 eV above the valence-band top and 4.64 eV below the conduction-band bottom. It takes more than one electron at once, but there the charge +3 lies 0.05 eV higher, so near that a negative U isn't shown. (+2/0) lies 3.43 eV above the valence-band top and 1.85 eV below the conduction-band bottom. It takes more than one electron at once (negative U), and there the charge +1 lies 0.52 eV higher. No negative state was found to be stable in the gap.", "Counting from the valence-band top, the study from r²SCAN's energies, in HSE06's gap of 5.21 eV on r²SCAN's structure, has (+4/+3) at 0.33 eV; (+3/+2) at 0.79 eV; (+2/0) at 3.27 eV. Not all of that study's levels are settled.", "At a charge of +4, it has 6 O at 1.96 to 2.04 Å. At a charge of +2, it has 4 O at 2.00 Å. At a charge of 0, it has 3 O at 1.97 to 2.27 Å.", "The defect's own relaxation in HSE06 gained 0.06 eV at +4, 0.05 eV at +3, 0.02 eV at +2, 0.04 eV at +1 and 0.02 eV at 0.", "The following capture's numbers are only for information, and aren't settled, since one of its two states isn't counted as stable. At a charge of +4 the defect can capture an electron from the conduction-band bottom, which frees 4.59 eV. The atoms then move, by 18.1 amu^½ Å in mass-weighted distance, and give 2.55 eV to phonons, so the emission peaks at 2.04 eV. Of that relaxation, 0.27 eV is the correction for the cell's size, mostly for the ions' polarisation beyond it. The motion and its forces are only those within the cell. Any error in HSE06's gap passes into these energies. So this capture's relaxation probably includes a step from one well to another, which one pair of parabolas doesn't describe, and no phonon energy, Huang–Rhys factor, barrier or width is given. This capture is at the level (+4/+3), 0.70 eV above the valence-band top and 4.59 eV below the conduction-band bottom. That isn't among the levels above, since the state at a charge of +3 misses being stable by 0.05 eV where it comes nearest. In that state, with one unpaired electron and 52% of the atoms' spin on one Pt, it has 4 O at 1.94 Å.", "Where Pt has a partly filled d or f shell, its levels are less sure, since its starting structures and spins come from semilocal functionals, and a hybrid too can misplace such a shell. No run was made at a negative charge, since the search stops where PBEsol shows no level of the defect's own for more electrons, so such a state isn't ruled out.", "HSE06 often makes so wide a gap too narrow, by a few tenths of an eV or, in the widest, by over 2 eV, so levels may lie further from one edge or both than is given, and one just inside the true gap may be missed.", "No charge more positive than +4 was calculated, though it may reach one, so a level may be missing, and the formation energy too high."], "on DD-RSH-CAM": ["Our DFT code then relaxed the perfect cell and six of the defect's structures in DD-RSH-CAM, on the same lattice. The perfect cell's atoms moved by up to 0.06 Å, which gained 0.17 eV, and the defect's structures were given the same moves beforehand. The valence-band top and the gap of 6.33 eV are DD-RSH-CAM's by our DFT code for the crystal's own cell, whose atoms were relaxed likewise, but on a k-mesh and with its symmetry kept. That widened the gap by 0.17 eV. DD-RSH-CAM's share of exact exchange falls from 100% at short range to 21% at long range, which is the inverse of the crystal's electronic permittivity, and is half way between at 0.3 Å. Where a band edge is made of d levels whose shell isn't full, DD-RSH-CAM's gap can be far too wide: by 1 to 3 eV in the monoxides from MnO to NiO (Liu et al., 2020, J. Phys.: Condens. Matter 32, 015502). In our tests it is 0.7 eV too wide in TiO₂, whose shell is empty, and in LiCoO₂, whose cobalt has no moment, it is 6.5 eV where HSE06 gives 4.2.", "The study in r²SCAN has these doubts. At a charge of +4, but for the move of the valence-band top to HSE06's, holes are bound hardly more deeply than in the perfect crystal, if at all, and may lie on the host. So that charge isn't counted. Whether a charge more positive than +3 is stable isn't known, since that turns on an energy that this method can't give. The hybrid started only from its structures, so a level beside a charge of +4 isn't settled here either.", "At each structure's end our DFT code searched for a lower electronic state, with the net spin free. The atoms were held in that search, so it can miss a state that is lower only once they have moved. For the states that count it found none more than 0.03 eV lower.", "With r²SCAN, VASP also relaxed the states that are stable or nearly so in a larger supercell, of 144 atoms whose images lie 12.5 Å apart, and corrected them likewise. That changed their energies by +0.01 eV at +4, +0.01 eV at +3, −0.03 eV at +2, +0.01 eV at +1 and 0.00 eV at 0. DD-RSH-CAM wasn't run in that cell, and its energies at those charges are given the same changes. Any other charge takes the change of the nearest one that was repeated.", "As the Fermi level rises through the gap, the defect's charge seems to go from +4 to +2, then 0. (+4/+2) isn't settled, and came out 1.26 eV above the valence-band top and 5.06 eV below the conduction-band bottom. It takes more than one electron at once (negative U), and there the charge +3 lies 0.21 eV higher. (+2/0) lies 4.18 eV above the valence-band top and 2.15 eV below the conduction-band bottom. It takes more than one electron at once (negative U), and there the charge +1 lies 0.41 eV higher. No negative state was found to be stable in the gap.", "Counting from the valence-band top, the study from r²SCAN's energies, in HSE06's gap of 5.2 eV, has (+4/+3) at 0.33 eV; (+3/+2) at 0.79 eV; (+2/0) at 3.27 eV. That puts (+4/+3) 4.88 eV, (+3/+2) 4.42 eV and (+2/0) 1.93 eV below HSE06's conduction-band bottom. Not all of that study's levels are settled.", "At a charge of +4, it has 6 O at 1.96 to 2.03 Å. At a charge of +2, it has 4 O at 1.99 Å. At a charge of 0, it has 3 O at 1.98 to 2.26 Å.", "The defect's own relaxation in DD-RSH-CAM gained 0.20 eV at +4, 0.17 eV at +3, 0.14 eV at +2, 0.04 eV at +1 and 0.10 eV at 0.", "The following capture's numbers are only for information, and aren't settled, since one of its two states isn't counted as stable. At a charge of 0 the defect can capture a hole from the valence-band top, which frees 3.77 eV. The atoms then move, by 15.6 amu^½ Å in mass-weighted distance, and give 1.67 eV to phonons, so the emission peaks at 2.10 eV. Of that relaxation, 0.34 eV is the correction for the cell's size, mostly for the ions' polarisation beyond it. The motion and its forces are only those within the cell. Any error in DD-RSH-CAM's gap passes into these energies. So this capture's relaxation probably includes a step from one well to another, which one pair of parabolas doesn't describe, and no phonon energy, Huang–Rhys factor, barrier or width is given. This capture is at the level (+1/0), 3.77 eV above the valence-band top and 2.56 eV below the conduction-band bottom. That isn't among the levels above, since the state at a charge of +1 misses being stable by 0.41 eV where it comes nearest. In that state, with one unpaired electron and 59% of the atoms' spin on one Pt, it has 4 O at 2.05 to 2.22 Å.", "Where Pt has a partly filled d or f shell, its levels are less sure, since its starting structures and spins come from semilocal functionals, and a hybrid too can misplace such a shell. No run was made at a negative charge, since the search stops where PBEsol shows no level of the defect's own for more electrons, so such a state isn't ruled out.", "No charge more positive than +4 was calculated, though it may reach one, so a level may be missing, and the formation energy too high."]}, "run_times": ["HSE06 single point, with a search for lower states, in our DFT code (72 atoms): 295 s on 8 vCPUs (AMD EPYC).", "HSE06 relaxation, with a search for lower states, in our DFT code, 2 runs (72 to 73 atoms): 188 to 1,910 s each on 8 vCPUs (AMD EPYC, Intel Xeon).", "HSE06 band edges of the host in our DFT code (12 atoms): 12 s on 16 vCPUs (AMD EPYC).", "HSE06 relaxation of the host's own cell in our DFT code (12 atoms): 41 s on 8 vCPUs (AMD EPYC).", "HSE06 band edges of the host in our DFT code (12 atoms): 31 s on 8 vCPUs (Intel Xeon).", "HSE06 relaxation, with a search for lower states, in our DFT code, 6 runs (73 atoms): 16 to 28 s each on one H200.", "DD-RSH-CAM single point, with a search for lower states, in our DFT code (72 atoms): 439 s on 8 vCPUs (AMD EPYC).", "DD-RSH-CAM relaxation, with a search for lower states, in our DFT code, 2 runs (72 to 73 atoms): 479 to 859 s each on 8 vCPUs (AMD EPYC).", "DD-RSH-CAM band edges of the host in our DFT code (12 atoms): 20 s on 16 vCPUs (AMD EPYC).", "DD-RSH-CAM relaxation of the host's own cell in our DFT code (12 atoms): 230 s on 8 vCPUs (Intel Xeon).", "DD-RSH-CAM band edges of the host in our DFT code (12 atoms): 51 s on 8 vCPUs (AMD EPYC).", "DD-RSH-CAM relaxation, with a search for lower states, in our DFT code, 6 runs (73 atoms): 26 to 43 s each on one H200.", "HSE06 single point, with a search for lower states, in our DFT code (73 atoms): 17 s on one H200.", "DD-RSH-CAM single point, with a search for lower states, in our DFT code (73 atoms): 31 s on one H200.", "HSE06 single point of a reference in our DFT code (1 atoms): 17 s on 8 vCPUs (AMD EPYC).", "r²SCAN single point, with a search for lower states, in our DFT code, 5 runs (72 to 73 atoms): 42 to 98 s each on 8 vCPUs (AMD EPYC).", "r²SCAN single point of a reference in our DFT code (1 atoms): 3 s on 8 vCPUs (AMD EPYC).", "G₀W₀ of the host in our DFT code (12 atoms): 12 s on 16 vCPUs (AMD EPYC).", "G₀W₀ of a doped supercell in our DFT code, 2 runs (73 atoms): 55 s each on 16 vCPUs (AMD EPYC)."]}